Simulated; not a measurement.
{"reaction": "ZnI → Zn + I", "what": "Loss of I from zinc monoiodide as a radical, in the gas", "about": "Each species is calculated as one uncharged molecule in vacuum, in its lowest form found, whatever its form in a real solid, liquid or vapour. Molecules are chosen to fill series, and some have never been made.", "series": ["Loss of I from MI as a radical, in the gas", "Loss of X from ZnX as a radical, in the gas"], "method": {"program": "The DFT code, in Gaussian basis sets, with all electrons and scalar relativity (X2C).", "structures": "Shapes, conformers and spins were searched with the learned potential OrbMol-v2. The lowest few of each spin were then relaxed in PBE0-D3(BJ), which also gave the harmonic vibrations. That used x2c-TZVPPall on C and H, and the energies' basis on other atoms.", "energies": "Single points on those structures, each with a search for lower electronic states, in x2c-TZVPPall (quadruple zeta from K on) with added diffuse functions, and with no counterpoise correction. Open shells are unrestricted, and so is a singlet where that lowers it. Each species has the spin that is lowest in ωB97M-V, which is the main method. ωB97M(2) is a double hybrid.", "CCSD(T)": "On restricted Hartree–Fock orbitals, in x2c-TZVPPall, plus MP2's change on going to x2c-QZVPPall with added diffuse functions. Hf to Hg instead have cc-pwCVTZ-PP and cc-pwCVQZ-PP, with core potentials. The valence is correlated, with any shells just under it, and the rest is frozen. It isn't extrapolated to a complete basis.", "thermal_terms": "An ideal gas at 1 bar, of rigid rotors with PBE0-D3(BJ)'s unscaled harmonic vibrations. The entropy of modes under about 100 cm⁻¹ is damped by Grimme's formula. Only one conformer counts, so entropies and free energies of floppy molecules are rough. All the methods share these terms, and the spin–orbit shift.", "charges_and_bond_orders": "Intrinsic charges and spin populations come from the DFT code's own form of intrinsic atomic orbitals, and bond orders are Wiberg–Mayer indices in similar orbitals.", "spin_orbit_coupling": "Its shift is that of self-consistent two-component PBE0, in a triple-zeta basis with spin–orbit core potentials on heavy atoms. A light degenerate radical has its first-order lowering instead, and a free F, Cl or Br atom has its hydride's shift plus that lowering (an atom's from the DFT code's built-in PBE atom)."}, "check_against_measurements": "On 36 measured main-group bond enthalpies (nearly all to H, halogens or alkyls, and none of them to Ga or In), ωB97M-V is off by a mean of 10 kJ/mol (3.1%), and passes the marks that were set beforehand. Its changes between like molecules are 18% off, and 40 of the 40 clear ones have the right sign. The other methods' mean errors are PBE0-D3(BJ) 4.7% on 39, r²SCAN-D4 5.4% on 39, ωB97M(2) 3.3%, CCSD(T) 3.3% on 38. Cases that the two ωB97M functionals were probably fitted to don't count for those.", "check_of_the_search": "Of 139 random reactions that were searched again, with 2.5 times the effort and other random starts, 0 of 263 species and 2 of 32 saddles came out over 4 kJ/mol lower. The largest fall in a barrier was 41 kJ/mol (13%). The reaction enthalpies moved by a mean of 0.1 kJ/mol (0.04%). That leaves out 1 whose repeat hadn't ended.", "products_less_reactants": {"enthalpy_at_298_K_kJ_per_mol": {"ωB97M-V": 93.3, "PBE0-D3(BJ)": 116.7, "r²SCAN-D4": 124.1, "ωB97M(2)": 105.9, "CCSD(T)": 98.0}, "agreement": "The 5 values agree on its sign. They span 31 kJ/mol, or 33% of ωB97M-V's.", "its_parts_kJ_per_mol": {"ωB97M-V electronic energy": 122.7, "spin–orbit shift": -30.4, "PBE0-D3(BJ) zero-point energy": -1.3, "heating to 298 K": 2.3}, "PBE0-D3(BJ)_entropy_at_298_K_J_per_mol_K": 78, "ωB97M-V_Gibbs_energy_at_1_bar_kJ_per_mol": {"298 K": 70, "500 K": 54, "700 K": 38}, "D3(BJ)_dispersion's_part_of_PBE0's_value_kJ_per_mol": 4.0}, "the_broken_bond_in_PBE0-D3(BJ)": {"ligand": "I", "distances_Å": {"Zn–I": 2.491}, "bond_order": 0.6, "relaxed_force_constant_N_per_m": 120, "ligand's_intrinsic_charge_e": -0.66, "ligand's_Bader_charge_e": -0.42, "electronic_energy_to_part_the_unrelaxed_fragments_kJ_per_mol": 145, "their_relaxation_afterwards_kJ_per_mol": {"the rest": 0, "the ligand": 0}}, "ceilings_on_the_rate": {"method": "A rough ceiling, as no path was searched: the equilibrium constant, times the rate at which the two products would rejoin if every collision of hard spheres 5 Å across did so, and at most kT/h. A barrier to rejoining, a change of spin or the need to line up makes the real rate lower, perhaps by powers of ten. It's the forward rate alone, in the high-pressure limit, so a small molecule at a reactor's pressure can be far slower, and a surface far faster. The rates aren't checked against measurements, and an error of 10 kJ/mol changes one 8-fold at 300 °C. The methods share their entropies, whose error can be tenfold too, and isn't in the spread.", "200 °C": {"log10_of_the_rate_per_s": {"ωB97M-V": 3.5, "PBE0-D3(BJ)": 1.0, "r²SCAN-D4": 0.1, "ωB97M(2)": 2.1, "CCSD(T)": 3.0}, "spread_across_methods_in_powers_of_ten": 3.4, "in_ωB97M-V": {"set_by": "the products' parting", "ΔH_kJ_per_mol": 94, "log10_of_the_prefactor_of_exp(−ΔH/RT)_per_s": 13.9}}, "300 °C": {"log10_of_the_rate_per_s": {"ωB97M-V": 5.3, "PBE0-D3(BJ)": 3.2, "r²SCAN-D4": 2.5, "ωB97M(2)": 4.2, "CCSD(T)": 4.9}, "spread_across_methods_in_powers_of_ten": 2.8, "in_ωB97M-V": {"set_by": "the products' parting", "ΔH_kJ_per_mol": 95, "log10_of_the_prefactor_of_exp(−ΔH/RT)_per_s": 13.9}}, "400 °C": {"log10_of_the_rate_per_s": {"ωB97M-V": 6.6, "PBE0-D3(BJ)": 4.8, "r²SCAN-D4": 4.2, "ωB97M(2)": 5.6, "CCSD(T)": 6.2}, "spread_across_methods_in_powers_of_ten": 2.4, "in_ωB97M-V": {"set_by": "the products' parting", "ΔH_kJ_per_mol": 95, "log10_of_the_prefactor_of_exp(−ΔH/RT)_per_s": 13.9}}}, "species": [{"species": "ZnI", "name": "zinc monoiodide", "formula": "IZn", "spin": "doublet", "⟨S²⟩_in_ωB97M-V": 0.756, "starts_relaxed": {"by the learned potential": 8, "by DFT, until clearly higher": 1}, "in_PBE0-D3(BJ)": {"bonds_to_the_centre": [{"ligand": "I", "count": 1, "distances_Å": {"Zn–I": 2.491}, "bond_order": 0.6, "relaxed_force_constant_N_per_m": 120, "ligand's_intrinsic_charge_e": -0.66}], "centre's_charge_e": {"intrinsic": 0.66, "Bader": 0.42}, "centre's_intrinsic_spin_population": 0.66, "dipole_moment_D": 2.27, "highest_filled_level_eV": -6.36, "orbital_gap_eV": 2.77, "zero_point_energy_kJ_per_mol": 1.3, "entropy_at_298_K_J_per_mol_K": 264, "strongest_harmonic_infrared_bands_[cm⁻¹,km/mol]": [[217, 15]], "atoms_Å": "Zn 0.000 0.000 0.000; I 0.054 0.879 2.330"}}, {"species": "Zn", "name": "zinc atom", "formula": "Zn", "spin": "singlet", "spins_tried": ["singlet", "triplet"], "in_PBE0-D3(BJ)": {"dipole_moment_D": 0.0, "highest_filled_level_eV": -6.69, "orbital_gap_eV": 6.14, "zero_point_energy_kJ_per_mol": 0.0, "entropy_at_298_K_J_per_mol_K": 161, "atoms_Å": "Zn 0.000 0.000 0.000"}}, {"species": "I", "name": "iodine atom", "formula": "I", "smiles": "[I]", "spin": "doublet", "⟨S²⟩_in_ωB97M-V": 0.753}], "run_times": ["search over shapes, conformers and spins, with the learned potential OrbMol-v2 (2 atoms): 12 s on 4 vCPUs (Intel Xeon).", "PBE0-D3(BJ) relaxations and vibrations, in the DFT code, 3 runs (1 to 2 atoms): 6 to 68 s each on 4 vCPUs (AMD EPYC).", "single points in four functionals, with PBE0's charges and bond orders, in the DFT code, 3 runs (1 to 2 atoms): 7 to 59 s each on 4 vCPUs (AMD EPYC).", "PBE0 single points without and with spin–orbit coupling, in the DFT code, 3 runs (1 to 2 atoms): 4 to 18 s each on 4 vCPUs (AMD EPYC).", "CCSD(T) in a triple-zeta basis, and MP2 in a quadruple-zeta one, in the DFT code, 3 runs (1 to 2 atoms): 3 to 27 s each on 4 vCPUs (AMD EPYC).", "PBE0-D3(BJ) single points of the two unrelaxed fragments, in the DFT code (1 atoms): 8 s on 4 vCPUs (AMD EPYC)."]}